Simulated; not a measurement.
{"formula": "EuO", "space_group": "Fm-3m", "property": "sound speeds, the Debye temperature, and rough estimates of the thermal conductivity", "method": {"name": "Christoffel's equation for sound, starting from the crystal as relaxed in rVV10", "program": "VASP 6.6.1", "run_in": "rVV10", "by_quantity": ["Debye temperature, longitudinal speed of sound, transverse speed of sound: rVV10, from the elastic constants"], "in_general": "The elastic constants, from strained cells in the ground state's own method, give the speeds and the Debye temperature. Cahill's model gives the conductivity of a glass, and Slack's formula a rough one for the crystal, with no scattering calculated and the anharmonicity guessed from Poisson's ratio. In our test on 51 measured crystals, with r²SCAN's elastic constants, Slack's was typically off by a factor of 2.6, either way. The ground state's own program gives the stresses. Our own scripts fit the elastic constants to them, and apply the published formulas.", "caveats": ["The ground state's runs didn't search the filling of the open d or f shell, so a state of lower energy, perhaps with a gap, may have been missed."]}, "structure": {"cell": {"a": 5.064}, "sites": [["Eu", "4a", 0, 0, 0], ["O", "4b", 0.5, 0.5, 0.5]], "relaxed_in": "rVV10", "starting_structure": "a measured one from the Crystallography Open Database"}, "values": {"longitudinal_sound_speed_of_a_polycrystal_in_km/s": 4.73, "shear_sound_speed_of_a_polycrystal_in_km/s": 2.75, "Debye_mean_of_the_sound_speeds_in_km/s": 3.03, "highest_sound_speed_in_any_direction_in_km/s": 5.03, "lowest_sound_speed_in_any_direction_in_km/s": 2.52, "acoustic_impedance_of_a_polycrystal_in_MRayl": 40.7, "Debye_temperature_from_the_elastic_constants_in_K": 357, "least_lattice_thermal_conductivity_at_300_K_by_Cahill's_model_in_W/(m_K)": 0.81, "lattice_thermal_conductivity_at_300_K_by_Slack's_formula_in_W/(m_K)": null}, "notes_on_the_results": {"notes": ["Sound, from the elastic constants by VASP's rVV10: in a polycrystal 4.73 km/s lengthwise and 2.75 in shear, from a bulk modulus of 106 GPa, a shear modulus of 64.8 GPa and a density of 8.59 g/cm³. Its acoustic impedance is 40.7 MRayl.", "The three waves' speeds in km/s are 5.03, 2.52 and 2.52 along a. Over all directions they range from 2.52 to 5.03.", "Debye temperature: 357 K, from a mean speed of 3.03 km/s, which is over the single crystal's directions and weights the slowest waves most.", "Cahill's model gives 0.81 W/(m K) at 300 K for the conductivity that its lattice would have as a glass, which is roughly the least that it could have.", "In rVV10 it is a metal, whose electrons carry and scatter heat, so Slack's estimate is left out."]}, "run_times": {"this_calculation": ["The learned potential PET-OMat, finite-difference Hessian to precondition DFT's relaxation, 3 runs (2 atoms): 1 s each on 4 vCPUs (AMD EPYC), summing to 3 s.", "VASP, rVV10 relaxation in a fixed cell for the elastic constants, 3 runs (2 atoms, 23×23×23 k-mesh, spin-polarised, 1 step): 63 s to 10 min each on 16 vCPUs (AMD EPYC), summing to 18 min.", "Together these used 4.7 vCPU-hours."]}}